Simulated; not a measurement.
{"formula": "Mg4RhBi", "space_group": "C2/c", "property": "optical response and colour of a metal", "method": {"name": "r²SCAN", "program": "dft", "known_error": "In our tests on 21 metals, its reflectance near 633 nm missed the measured one by 4 percentage points in the median, but by 19 to 28 in copper, TiN and AuAl₂, and in an earlier test by 38 in VN."}, "notes": ["The spectrum is that of independent particles, without local fields or spin–orbit coupling. The free electrons' damping isn't calculated, but taken as 0.1 eV. The transitions between bands are smeared by 0.1 eV, and their lifetimes, which would smooth peaks and dips, are left out.", "A reflectance is a flat surface's at normal incidence, and the colour is that of its mirror reflection in daylight. They and ε are means over polarisations. The film is free-standing and has that mean ε, and the sunlight is AM1.5G. The sphere is far smaller than the wavelength, and a value for a range is a mean over photon energy.", "The lowest plasmon is taken as the first energy at which ε₁ rises through zero with an ε₂ under 2, or under 5 if that zero is sharp. The strongest peak of energy loss can lie far higher. Over 8 eV ε₁ often grazes zero, so the plasmon can be many eV wide, and another zero could have counted. Its energy hasn't been tested against measurement."], "structure": {"cell": {"a": 7.803, "b": 13.204, "c": 5.792, "beta": 99.6}, "sites": [["Mg", "8f", 0.1059, 0.1541, 0.0189], ["Mg", "8f", 0.233, 0.4439, 0.443], ["Rh", "4e", 0, 0.0009, 0.25], ["Bi", "4e", 0, 0.6496, 0.25]], "relaxed_in": "r²SCAN", "starting_structure": "a calculated one from the Alexandria database"}, "values": {"unscreened_plasma_energy_of_free_electrons_eV": 2.43, "least_unscreened_plasma_energy_over_polarisations_eV": 1.85, "polarisation_of_plasmon_and_onset": "in the direction in which the crystal conducts best", "lowest_plasmon_eV": 11.01, "interband_onset_eV": null, "reflectance_percent": {"450 nm": 53, "550 nm": 48, "633 nm": 51, "650 nm": 51}, "permittivity_at_633_nm": {"ε1": 2.4, "ε2": 20}, "interband_ε2": {"0.5 eV": 32, "0.75 eV": 30, "1 eV": 19, "1.25 eV": 15, "1.5 eV": 19, "2 eV": 19, "3 eV": 15, "5 eV": 4.5}, "colour_CIELAB": {"L*": 76, "a*": 2, "b*": -3, "C*": 4}, "sunlight_absorbed_by_an_opaque_piece_percent": 49, "daylight_through_a_10_nm_film_percent": 26, "width_of_hyperbolic_range_eV": 0.0, "absorption_of_a_small_sphere_in_water_um2_per_um3": {"400 to 700 nm": 13, "700 to 1350 nm": 5.3}, "mean_interband_ε2_from_800_to_2500_nm": 22}, "ground_state": {"method": "r²SCAN", "program": "dft", "energy_above_hull_meV_per_atom": 66, "magnetic_order": "none"}, "notes_on_the_results": {"notes": ["The free electrons' plasma energy is 2.43 eV (3.0 at 29° from a, 2.3 along b and 1.8 at 19° from c). The plasmon is given for light polarised in the direction in which the crystal conducts best. That polarisation's ε₁ first rises through zero at 1.16 eV, but with an ε₂ of 21 that is too damped to count as a plasmon. The lowest zero that is sharp, or has little loss, is the plasmon at 11.01 eV.", "Up to 8 eV, the mean ε₂ of the transitions between bands has a local peak of 22 at 1.8 eV. For light polarised in the direction in which the crystal conducts best, the ε₂ of the transitions between bands is already over 1 at 0.3 eV, the lowest energy that is looked at, so no onset is given. A clear window, in which it stays under 1 just above the plasmon, is looked for only where the plasmon lies under 5 eV.", "At 633 nm, by axis, ε is −0.86 + 22i nearly perpendicular to the bc plane, 0.33 + 24i along b and 7.7 + 12i at 3° from c. Depending on the polarisation, the reflectance runs from 40 to 56%, a contrast of 17 points by the unrounded values.", "The absorption of a small sphere of it in water has no strong, clear peak between 0.5 and 5 eV, but rises to 119 μm² per μm³ by 5 eV. The sphere's plasmon needs ε₁ near −3.5 and a small ε₂.", "From 1.91 eV to 3.21 eV, ε₁ is negative for one polarisation and positive for another, and that is the widest of several such stretches. But to count as hyperbolic it has to be larger in size than ε₂ in both, and no such range is 0.05 eV wide. Within that stretch it comes nearest at 2.74 eV, where ε is −6.3 + 16i nearly perpendicular to the bc plane and 6.9 + 17i at 10° from c."]}, "run_times": {"this_property": ["r²SCAN single point with independent-particle optics (12 atoms, 252 k-points, 63-point k-mesh for the optics, 166 bands, k·p interpolation between the k-points): 35 s on 16 vCPUs (AMD EPYC)."]}}